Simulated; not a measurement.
{"reaction": "GeCl3(dmae) → GeCl3 + dmae", "what": "Loss of dmae from trichloro(2-dimethylaminoethoxy)germane as a radical, in the gas", "ligands": {"dmae": "2-dimethylaminoethoxo"}, "about": "Each species is calculated as one uncharged molecule in vacuum, in its lowest form found, whatever its form in a real solid, liquid or vapour. Molecules are chosen to fill series, and some have never been made.", "series": ["Loss of dmae from MCl3(dmae) as a radical, in the gas", "Loss of X from GeCl3X as a radical, in the gas"], "method": {"program": "The DFT code, in Gaussian basis sets, with all electrons and scalar relativity (X2C).", "structures": "Shapes, conformers and spins were searched with the learned potential OrbMol-v2. The lowest few of each spin were then relaxed in PBE0-D3(BJ), which also gave the harmonic vibrations. That used x2c-TZVPPall on C and H, and the energies' basis on other atoms.", "energies": "Single points on those structures, each with a search for lower electronic states, in x2c-TZVPPall (quadruple zeta from K on) with added diffuse functions, and with no counterpoise correction. Open shells are unrestricted, and so is a singlet where that lowers it. Each species has the spin that is lowest in ωB97M-V, which is the main method. ωB97M(2) is a double hybrid.", "CCSD(T)": "On restricted Hartree–Fock orbitals, in x2c-TZVPPall, plus MP2's change on going to x2c-QZVPPall with added diffuse functions. Hf to Hg instead have cc-pwCVTZ-PP and cc-pwCVQZ-PP, with core potentials. The valence is correlated, with any shells just under it, and the rest is frozen. It isn't extrapolated to a complete basis.", "thermal_terms": "An ideal gas at 1 bar, of rigid rotors with PBE0-D3(BJ)'s unscaled harmonic vibrations. The entropy of modes under about 100 cm⁻¹ is damped by Grimme's formula. Only one conformer counts, so entropies and free energies of floppy molecules are rough. All the methods share these terms, and the spin–orbit shift.", "charges_and_bond_orders": "Intrinsic charges and spin populations come from the DFT code's own form of intrinsic atomic orbitals, and bond orders are Wiberg–Mayer indices in similar orbitals.", "spin_orbit_coupling": "Only degenerate radicals' first-order lowering is counted, from their PBE0 orbitals, or for a free atom from the DFT code's built-in PBE atom."}, "check_against_measurements": "This reaction counts as unchecked, as the check had too few cases like it. On 36 measured main-group bond enthalpies (nearly all to H, halogens or alkyls, and none of them to Ga or In), ωB97M-V is off by a mean of 10 kJ/mol (3.1%), and passes the marks that were set beforehand.", "check_of_the_search": "Of 139 random reactions that were searched again, with 2.5 times the effort and other random starts, 0 of 263 species and 2 of 32 saddles came out over 4 kJ/mol lower. The largest fall in a barrier was 41 kJ/mol (13%). The reaction enthalpies moved by a mean of 0.1 kJ/mol (0.04%). That leaves out 1 whose repeat hadn't ended.", "products_less_reactants": {"enthalpy_at_298_K_kJ_per_mol": {"ωB97M-V": 366.3, "PBE0-D3(BJ)": 338.7, "r²SCAN-D4": 320.5, "ωB97M(2)": 384.2, "CCSD(T)": 390.9}, "agreement": "The 5 values agree on its sign. They span 70 kJ/mol, or 19% of ωB97M-V's.", "its_parts_kJ_per_mol": {"ωB97M-V electronic energy": 382.1, "spin–orbit shift": 0.0, "PBE0-D3(BJ) zero-point energy": -18.8, "heating to 298 K": 2.9}, "PBE0-D3(BJ)_entropy_at_298_K_J_per_mol_K": 220, "ωB97M-V_Gibbs_energy_at_1_bar_kJ_per_mol": {"298 K": 301, "500 K": 256, "700 K": 211}, "D3(BJ)_dispersion's_part_of_PBE0's_value_kJ_per_mol": 26.1}, "the_broken_bond_in_PBE0-D3(BJ)": {"ligand": "dmae", "binds": "by 2 of its 2 possible donor atoms", "distances_Å": {"Ge–O": 1.774, "Ge–N": 2.324}, "sum_of_those_bonds'_orders": 1.06, "ligand's_intrinsic_charge_e": -0.16, "ligand's_Bader_charge_e": -0.45, "electronic_energy_to_part_the_unrelaxed_fragments_kJ_per_mol": 412, "their_relaxation_afterwards_kJ_per_mol": {"the rest": -18, "the ligand": -40}}, "ceilings_on_the_rate": {"method": "A rough ceiling, as no path was searched: the equilibrium constant, times the rate at which the two products would rejoin if every collision of hard spheres 5 Å across did so, and at most kT/h. A barrier to rejoining, a change of spin or the need to line up makes the real rate lower, perhaps by powers of ten. It's the forward rate alone, in the high-pressure limit, so a small molecule at a reactor's pressure can be far slower, and a surface far faster. The rates aren't checked against measurements, and an error of 10 kJ/mol changes one 8-fold at 300 °C. The methods share their entropies, whose error can be tenfold too, and isn't in the spread.", "200 °C": {"log10_of_the_rate_per_s": {"ωB97M-V": -19.2, "PBE0-D3(BJ)": -16.2, "r²SCAN-D4": -14.1, "ωB97M(2)": -21.2, "CCSD(T)": -21.9}, "spread_across_methods_in_powers_of_ten": 7.8, "in_ωB97M-V": {"set_by": "the products' parting", "ΔH_kJ_per_mol": 365, "log10_of_the_prefactor_of_exp(−ΔH/RT)_per_s": 21.1}}, "300 °C": {"log10_of_the_rate_per_s": {"ωB97M-V": -12.2, "PBE0-D3(BJ)": -9.7, "r²SCAN-D4": -8.0, "ωB97M(2)": -13.8, "CCSD(T)": -14.4}, "spread_across_methods_in_powers_of_ten": 6.4, "in_ωB97M-V": {"set_by": "the products' parting", "ΔH_kJ_per_mol": 364, "log10_of_the_prefactor_of_exp(−ΔH/RT)_per_s": 21.0}}, "400 °C": {"log10_of_the_rate_per_s": {"ωB97M-V": -7.2, "PBE0-D3(BJ)": -5.1, "r²SCAN-D4": -3.7, "ωB97M(2)": -8.6, "CCSD(T)": -9.2}, "spread_across_methods_in_powers_of_ten": 5.5, "in_ωB97M-V": {"set_by": "the products' parting", "ΔH_kJ_per_mol": 363, "log10_of_the_prefactor_of_exp(−ΔH/RT)_per_s": 20.9}}}, "species": [{"species": "GeCl3(dmae)", "name": "trichloro(2-dimethylaminoethoxy)germane", "formula": "C4H10Cl3GeNO", "spin": "singlet", "starts_relaxed": {"by the learned potential": 24, "by DFT, until clearly higher": 2}, "in_PBE0-D3(BJ)": {"bonds_to_the_centre": [{"ligand": "Cl", "count": 2, "distances_Å": {"Ge–Cl": 2.161}, "bond_order": 0.8, "relaxed_force_constant_N_per_m": 213, "ligand's_intrinsic_charge_e": -0.33}, {"ligand": "Cl", "count": 1, "distances_Å": {"Ge–Cl": 2.172}, "bond_order": 0.8, "relaxed_force_constant_N_per_m": 209, "ligand's_intrinsic_charge_e": -0.34}, {"ligand": "dmae", "count": 1, "binds": "by 2 of its 2 possible donor atoms", "distances_Å": {"Ge–O": 1.774, "Ge–N": 2.324}, "sum_of_those_bonds'_orders": 1.06, "ligand's_intrinsic_charge_e": -0.16}], "angles_degrees": {"Cl–Ge–Cl": [96, 100, 112], "Cl–Ge–N": [85, 89, 170], "Cl–Ge–O": [93, 116, 129], "N–Ge–O": [79]}, "centre's_charge_e": {"intrinsic": 1.14, "Bader": 2.11}, "dipole_moment_D": 7.07, "highest_filled_level_eV": -8.16, "orbital_gap_eV": 6.51, "zero_point_energy_kJ_per_mol": 396.9, "entropy_at_298_K_J_per_mol_K": 471, "strongest_harmonic_infrared_bands_[cm⁻¹,km/mol]": [[387, 107], [414, 65], [1145, 116], [3032, 72], [3042, 110]], "atoms_Å": "Ge 0.000 0.000 0.000; Cl 1.287 1.681 -0.432; Cl -0.446 0.404 2.087; Cl 1.129 -1.819 0.345; O -1.694 0.186 -0.491; C -2.072 0.322 -1.835; C -0.857 0.369 -2.745; N 0.110 -0.599 -2.243; C -0.382 -1.967 -2.423; C 1.415 -0.458 -2.881; H -2.648 1.245 -1.948; H -2.727 -0.513 -2.104; H -0.389 1.354 -2.703; H -1.137 0.160 -3.784; H 0.388 -2.669 -2.118; H -1.264 -2.141 -1.809; H -0.635 -2.140 -3.475; H 1.358 -0.752 -3.935; H 2.132 -1.099 -2.369; H 1.750 0.573 -2.811"}}, {"species": "GeCl3", "name": "germanium trichloride", "formula": "Cl3Ge", "spin": "doublet", "⟨S²⟩_in_ωB97M-V": 0.754, "starts_relaxed": {"by the learned potential": 16, "by DFT, until clearly higher": 3}, "in_PBE0-D3(BJ)": {"bonds_to_the_centre": [{"ligand": "Cl", "count": 3, "distances_Å": {"Ge–Cl": 2.149}, "bond_order": 0.96, "relaxed_force_constant_N_per_m": 230, "ligand's_intrinsic_charge_e": -0.26}], "angles_degrees": {"Cl–Ge–Cl": [109]}, "centre's_charge_e": {"intrinsic": 0.78, "Bader": 1.49}, "centre's_intrinsic_spin_population": 0.59, "dipole_moment_D": 1.15, "highest_filled_level_eV": -7.64, "orbital_gap_eV": 2.95, "zero_point_energy_kJ_per_mol": 9.8, "entropy_at_298_K_J_per_mol_K": 336, "strongest_harmonic_infrared_bands_[cm⁻¹,km/mol]": [[128, 3], [162, 4], [379, 9], [418, 183]], "atoms_Å": "Ge 0.000 0.000 0.000; Cl 1.586 -1.138 -0.899; Cl 0.638 2.044 0.179; Cl -0.378 -0.783 1.965"}}, {"species": "dmae", "name": "2-dimethylaminoethoxyl radical", "formula": "C4H10NO", "smiles": "CN(C)CC[O]", "spin": "doublet", "⟨S²⟩_in_ωB97M-V": 0.758}], "run_times": ["search over shapes, conformers and spins, with the learned potential OrbMol-v2, 3 runs (4 to 20 atoms): 15 to 117 s each on 4 vCPUs (AMD EPYC).", "PBE0-D3(BJ) relaxations and vibrations, in the DFT code (20 atoms): 296 s on 8 vCPUs (AMD EPYC).", "single points in four functionals, with PBE0's charges and bond orders, in the DFT code (20 atoms): 203 s on 8 vCPUs (AMD EPYC).", "PBE0-D3(BJ) relaxations and vibrations, in the DFT code, 2 runs (4 to 16 atoms): 90 to 241 s each on 4 vCPUs (AMD EPYC).", "single points in four functionals, with PBE0's charges and bond orders, in the DFT code, 2 runs (4 to 16 atoms): 41 to 119 s each on 4 vCPUs (AMD EPYC).", "CCSD(T) in a triple-zeta basis, and MP2 in a quadruple-zeta one, in the DFT code (20 atoms): 24 s on one H200.", "CCSD(T) in a triple-zeta basis, and MP2 in a quadruple-zeta one, in the DFT code (4 atoms): 48 s on 8 vCPUs (AMD EPYC).", "CCSD(T) in a triple-zeta basis, and MP2 in a quadruple-zeta one, in the DFT code (16 atoms): 837 s on 16 vCPUs (AMD EPYC).", "PBE0-D3(BJ) single points of the two unrelaxed fragments, in the DFT code (16 atoms): 15 s on 8 vCPUs (AMD EPYC)."]}